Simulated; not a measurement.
{"formula": "SrZn2F6", "space_group": "C2/m", "property": "dielectric response", "method": {"name": "r²SCAN perturbation theory, at 0 K", "program": "dft", "known_error": "In our tests against measurements, in r²SCAN, electronic permittivities of main-group and closed-shell compounds were typically 4% too high (65 crystals), and static ones under 20 were 4% off (85, mostly measured at room temperature)."}, "notes": ["The indices and the reflectance, at normal incidence, hold well below the gap and above the vibrations, and the polarisability is by Clausius and Mossotti's relation. A single permittivity is a mean over directions, and the single index and the reflectance follow from the mean electronic permittivity. The principal indices are listed lowest first, and the birefringence is their spread.", "Tensors have x along a and y in the plane of a and b, and a Born tensor is that of the atom at its site's listed position, with a row for each direction of the field. An element's sites are numbered in the structure's order.", "The listed frequencies are harmonic, at Γ and transverse, with each degenerate set given once. Stability away from Γ wasn't calculated.", "The remaining notes are on the crystal's structure and ground state.", "The gap of a halide in r²SCAN is typically 25 to 35% too narrow, by our tests."], "caution": "The crystal's structure or ground state is in some doubt; see the notes after the results.", "structure": {"cell": {"a": 10.188, "b": 4.01, "c": 7.389, "beta": 119.24}, "sites": [["Sr", "2a", 0, 0, 0], ["Zn", "4i", 0.1731, 0, 0.5931], ["F", "4i", 0.0175, 0, 0.6844], ["F", "4i", 0.2855, 0, 0.4154], ["F", "4i", 0.3422, 0, 0.877]], "relaxed_in": "r²SCAN", "starting_structure": "a calculated one from the Alexandria database"}, "values": {"static_permittivity": 7.53, "electronic_permittivity": 2.15, "ionic_permittivity": 5.38, "refractive_index": 1.47, "principal_refractive_indices": [1.455, 1.468, 1.475], "birefringence": 0.02, "reflectance_below_the_gap": 0.036, "electronic_polarisability_Å3_per_formula_unit": 8.71, "static_permittivity_tensor": [[6.24, 0, 0.74], [0, 6.63, 0], [0.74, 0, 9.71]], "electronic_permittivity_tensor": [[2.12, 0, 0.02], [0, 2.18, 0], [0.02, 0, 2.15]], "born_charges_e": [{"site": "Sr", "mean": 2.43, "tensor": [[2.11, 0, -0.07], [0, 2.55, 0], [0.03, 0, 2.63]]}, {"site": "Zn", "mean": 2.19, "tensor": [[2.27, 0, 0.09], [0, 2.21, 0], [0.04, 0, 2.09]]}, {"site": "F1", "mean": -1.12, "tensor": [[-1.4, 0, 0.11], [0, -0.66, 0], [0.14, 0, -1.3]]}, {"site": "F2", "mean": -1.14, "tensor": [[-1.0, 0, 0.1], [0, -1.59, 0], [0.12, 0, -0.85]]}, {"site": "F3", "mean": -1.14, "tensor": [[-0.93, 0, -0.27], [0, -1.23, 0], [-0.31, 0, -1.25]]}], "infrared_active_frequencies_cm-1": [76, 97, 151, 153, 168, 231, 245, 270, 340, 358, 376, 415], "permittivity_that_each_adds": [1.78, 0.03, 0.56, 0.26, 0.68, 0.39, 0.0, 0.74, 0.41, 0.15, 0.33, 0.04], "other_optical_frequencies_cm-1": [100, 109, 131, 155, 207, 232, 254, 270, 338, 429, 430, 468], "highest_polar_longitudinal_frequency_cm-1": 487}, "ground_state": {"method": "r²SCAN", "program": "dft", "energy_above_hull_meV_per_atom": 28, "magnetic_order": "none"}, "notes_on_the_results": {"notes": ["Of the 5.38 that the ions add to the mean permittivity, 1.78 comes from the vibration at 76 cm⁻¹ (kinetic energy 49% F, 41% Sr and 10% Zn), 0.74 from that at 270 cm⁻¹ (77% F and 19% Sr) and 0.68 from that at 168 cm⁻¹ (76% F and 19% Sr). The polar vibrations' mean frequency, weighted by what each adds and taken over inverse squares, is 117 cm⁻¹.", "The lowest optical vibration's kinetic energy is 49% F, 41% Sr and 10% Zn, and the highest one's 96% F.", "The structure's symmetry forbids piezoelectricity.", "The remaining notes are on the crystal's structure and ground state.", "Another structure of this formula, one from Alexandria in space group P-31m, lies 16 meV per atom below the crystal."]}, "run_times": {"this_property": ["r²SCAN DFPT Γ-point phonons, permittivity and Born charges with their ground state (9 atoms, 72 k-points, further k-points of its own for the field's response): 21 s on 16 vCPUs (Intel Xeon)."]}}